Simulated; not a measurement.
{"formula": "RuRhPt2", "space_group": "R3m", "property": "Bader charges", "method": {"name": "r²SCAN, with Bader's analysis of the density", "program": "our DFT code", "known_error": "In our tests on over 100 crystals, our DFT code's and VASP's mean charges of an element differed by 0.01 e in the median, and by about 0.3 e at most, in perchlorates, where our DFT code's match a calculation with all the electrons."}, "notes": ["A Bader charge is not an oxidation state: in a salt it's usually smaller, and in an alloy it also counts how the atoms share the space.", "Our own script averages the atoms' charges, and gives any maximum of the density on a bond between two like atoms of a non-metal or metalloid to those atoms.", "Electrons between the atoms, as in an electride, count as an atom's unless the density has a maximum there.", "The values leave out spin–orbit coupling."], "structure": {"cell": {"a": 2.727, "c": 26.979}, "sites": [["Ru", "3a", 0, 0, 0], ["Rh", "3a", 0, 0, 0.2567], ["Pt", "3a", 0, 0, 0.5047], ["Pt", "3a", 0, 0, 0.7496]], "relaxed_in": "r²SCAN", "starting_structure": "a calculated one from the Alexandria database"}, "values": {"mean_charges_e": {"Ru": 0.24, "Rh": 0.04, "Pt": -0.14}, "mean_basin_volumes_Å3": {"Ru": 13.3, "Rh": 13.6, "Pt": 15.5}}, "ground_state": {"method": "r²SCAN", "program": "our DFT code", "energy_above_hull_meV_per_atom": 25, "magnetic_order": "none"}, "run_times": {"this_property": ["Our DFT code, r²SCAN single point with Bader charges (4 atoms, 3,456 k-points): 29 s on 4 vCPUs (AMD EPYC)."]}}